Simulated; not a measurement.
{"formula": "CaPaO2N", "space_group": "I4/mcm", "property": "relaxed structure and formation energy", "method": {"name": "r²SCAN", "program": "dft", "known_error": "On compounds of Pa to Cm in our tests, with or without rVV10, it missed over 50 measured formation enthalpies by 0.07 to 0.08 eV per atom and 147 volumes by 2.2% on average. Its competing phases and elements may have used any of our builds. Put on one zero, their energies agreed within 0.13 meV per atom in nine of ten, but about one magnetic run in fifty ended in another state."}, "notes": ["The values with spin–orbit coupling rest on a further run, with no atom moved. All the others leave it out. With Pa to Cm we haven't tested the coupling's effect on the formation energy against measurement, and it can differ much between functionals and between programs.", "The hull is built from a list of measured and predicted phases of these elements, in the same method. Most of those were relaxed by a learned potential and then loosely by DFT, which in a few left the potential's cell as it was.", "In our tests the cohesive energies of Th to Cm missed by up to 1 eV per atom.", "Our list of phases has no other structure of this formula, so none was compared.", "Few compounds of Pa have been made, so a missing competing phase is likelier than usual.", "Protactinium has no stable isotope, so this crystal is radioactive.", "Where empty 5f levels set the gap, that in r²SCAN can be far narrower than a hybrid functional's, and we haven't tested it against measurement.", "With spin–orbit coupling a gap in r²SCAN is usually too narrow, so it needn't be nearer the real one than the gap without."], "structure": {"cell": {"a": 5.951, "c": 8.594}, "sites": [["Ca", "4b", 0, 0.5, 0.25], ["Pa", "4c", 0, 0, 0], ["O", "8h", 0.1597, 0.6597, 0], ["N", "4a", 0, 0, 0.25]], "relaxed_in": "r²SCAN", "before_relaxation": {"source": "a guess, made by putting other elements into a known structure and scaling its cell", "space_group": "I4/mcm", "cell": {"a": 5.911, "c": 8.594}, "sites": [["Ca", "4b", 0, 0.5, 0.25], ["Pa", "4c", 0, 0, 0], ["O", "8h", 0.2054, 0.7054, 0], ["N", "4a", 0, 0, 0.25]]}}, "values": {"formation_energy_eV_per_atom": -2.914, "energy_above_hull_meV_per_atom": 185, "cohesive_energy_eV_per_atom": 6.7, "band_gap_eV": 2.02, "gap_is_direct": false, "least_direct_gap_eV": 2.18, "density_g_per_cm3": 6.92, "volume_Å3_per_atom": 15.22, "magnetic_order": "none", "formation_energy_with_spin_orbit_eV_per_atom": -2.932, "band_gap_with_spin_orbit_eV": 1.8, "least_direct_gap_with_spin_orbit_eV": 1.96, "dimensions_of_bonding": 3, "is_polar": false, "nearest_neighbours_Å": {"Pa–N": 2.15, "Pa–O": 2.24, "Ca–O": 2.53}, "neighbours": {"Ca": "4 O at 2.53 Å and 4 N at 2.98 Å", "Pa": "2 N at 2.15 Å and 4 O at 2.24 Å [PaN₂O₄ octahedron]", "O": "2 Pa at 2.24 Å (140° apart) and 2 Ca at 2.53 Å", "N": "2 Pa at 2.15 Å (180° apart) and 4 Ca at 2.98 Å"}, "shortest_distances_of_other_pairs_Å": {"Ca–Pa": 3.67}, "lowest_mixture_of_other_formulas": [{"formula": "PaON", "space_group": "Pnma", "share_of_atoms": 0.6, "formation_energy_eV_per_atom": -3.02, "structure_is_from": "Alexandria"}, {"formula": "CaO", "space_group": "Fm-3m", "share_of_atoms": 0.4, "formation_energy_eV_per_atom": -3.219, "structure_is_from": "the Materials Project"}], "energy_above_that_mixture_meV_per_atom": 185}, "notes_on_the_results": {"notes": ["DFT reaches this structure both by itself and after a learned potential has taken the relaxation's first steps. No distortion of lower symmetry was looked for, except any that an order of spins or orbitals brings, so the crystal may be unstable against one.", "Through its 4 O and 4 N, Ca shares edges with 6 Ca and 8 Pa, and corners with 4 Ca. Through its 4 O and 2 N, Pa shares edges with 8 Ca, and corners with 6 Pa (Pa–O/N–Pa 140 to 180°).", "The formation energy is relative to fcc Ca, tetragonal Pa, O₂ molecules and N₂ molecules.", "No moments survive from a start with parallel spins.", "The band gap is indirect, from Γ to a point near k = (0, 0, 0.67). The least direct gap lies at Γ. Here k is in the reciprocal axes of the conventional cell."]}, "run_times": {"relaxation_and_ground_state": ["The learned potential PET-MAD, first guess at the structure, which DFT may not use (10 atoms): 14 s on 4 vCPUs (AMD EPYC).", "r²SCAN single point, 4 runs (10 atoms): from 5 s (75 k-points) to 13 s (75 k-points, spin-polarised) on 4 vCPUs, summing to 40 s.", "r²SCAN relaxation, 2 runs (10 atoms, 75 k-points, 6 steps): 8 to 15 s each on 4 vCPUs.", "r²SCAN single point with band energies, 2 runs (10 atoms, 75 k-points): 5 s (bands at 9 k-points) and 9 s (bands at 60 k-points) on 4 vCPUs (AMD EPYC).", "r²SCAN+SOC single point with band energies (10 atoms, 75 k-points, bands at 10 k-points): 11 s on 4 vCPUs (AMD EPYC).", "r²SCAN+SOC single point with band energies (10 atoms, 75 k-points, with a search for the band edges over many further k-points): 7 s on 16 vCPUs (AMD EPYC).", "Together these used 8.7 vCPU-minutes."]}}